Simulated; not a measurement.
{"formula": "Mg3Zn4Ga2", "space_group": "C2/m", "property": "plasma frequency and Fermi velocity", "method": {"name": "r²SCAN", "program": "The DFT code and BoltzTraP2 26.3.1", "known_error": "In our tests on 28 metals, its plasma frequencies missed the measured ones by 13% in the median and were mostly too high, most of all in the magnets Fe and FeSn, at 1.7 and 2.6 times the measured."}, "notes": ["BoltzTraP2 interpolated the bands from 988 irreducible k-points. The sums over the Fermi surface are at 300 K, without spin–orbit coupling. The plasma frequency is Drude's, unscreened. All electrons are taken to have one mean free path λ, which isn't calculated. Correlations that make electrons heavier are left out."], "values": {"plasma_frequency_eV": 6.59, "rms_fermi_velocity_1e5_m_per_s": 10.2, "resistivity_times_mean_free_path_1e-16_ohm_m2": 12.4, "lowest_plasma_frequency_eV": 5.78, "highest_plasma_frequency_eV": 7.46, "resistivity_times_mean_free_path_along_best_axis_1e-16_ohm_m2": 10.3, "resistivity_times_mean_free_path_along_worst_axis_1e-16_ohm_m2": 15.6}, "structure": {"cell": {"a": 9.643, "b": 4.294, "c": 8.284, "beta": 115.96}, "sites": [["Mg", "2a", 0, 0, 0], ["Mg", "4i", 0.3359, 0, 0.3253], ["Zn", "4i", 0.0777, 0, 0.4129], ["Zn", "4i", 0.2965, 0, 0.9661], ["Ga", "4i", 0.3898, 0, 0.7258]], "relaxed_in": "r²SCAN", "starting_structure": "a calculated one from the Alexandria database"}, "ground_state": {"method": "r²SCAN", "program": "dft", "energy_above_hull_meV_per_atom": 52, "magnetic_order": "none"}, "notes_on_the_results": {"notes": ["The plasma frequency is 7.46 eV at 13° from the normal to the ab plane, 6.44 along b and 5.78 at 13° from a, with a root mean square of 6.59. On their own k-mesh, these sums have 0.28 states per eV and atom at the Fermi level.", "The resistivity times λ is 10.3 × 10⁻¹⁶ Ω m² at 11° from the normal to the ab plane, 12.3 along b and 15.6 at 11° from a, with a harmonic mean of 12.4."]}, "run_times": {"this_property": ["r²SCAN single point with band energies, 5 runs (9 atoms, 288 k-points): from 6 s (bands at 134 k-points) to 23 s (bands at 988 k-points) on 16 vCPUs (AMD EPYC), summing to 71 s.", "BoltzTraP2, band interpolation and Boltzmann transport, 3 runs (9 atoms): from 10 s (5 bands, 134 irreducible k-points) to 17 s (6 bands, 988 irreducible k-points) on 4 vCPUs (AMD EPYC), summing to 39 s.", "Together these used 22 vCPU-minutes."]}}